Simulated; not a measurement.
{"formula": "BiMg2VO6", "space_group": "Pnma", "property": "relaxed structure and ground state", "method": {"name": "revPBE+D3", "program": "dft", "in_general": "The crystal is relaxed with density functional theory in a plane-wave PAW code, using revPBE+D3, with spin. That is revPBE, a GGA functional, with the D3(BJ) correction for dispersion forces. DFT starts from a learned potential's guess (PET-MAD or PET-OMat) where that lies near the starting structure, and from the starting structure too where the guess goes far. A few collinear magnetic orders are tried wherever a moment survives, and the relaxation keeps the starting symmetry unless such an order lowers it. All this is at 0 K, for perfectly ordered crystals, without zero-point energy, spin–orbit coupling or a Hubbard U.", "caveats": ["Spin–orbit coupling, which is left out, may narrow this gap. In our tests on 266 insulators with bismuth, pooled over methods from PBE and r²SCAN to hybrids and G₀W₀, it took 0.45 eV off the gap in the median, and up to 1.7."]}, "structure": {"cell": {"a": 12.172, "b": 5.477, "c": 7.94}, "sites": [["Bi", "4c", 0.0948, 0.25, 0.0135], ["Mg", "4c", 0.4061, 0.25, 0.1871], ["Mg", "4c", 0.4171, 0.25, 0.8008], ["V", "4c", 0.1975, 0.25, 0.4779], ["O", "4c", 0.2552, 0.25, 0.2832], ["O", "4c", 0.2945, 0.25, 0.6312], ["O", "8d", 0.0082, 0.5031, 0.8292], ["O", "8d", 0.1158, 0.5087, 0.4928]], "relaxed_in": "revPBE+D3", "starting_structure": "a calculated one from the Materials Project", "before_relaxation": {"space_group": "Pnma", "cell": {"a": 12.492, "b": 5.525, "c": 8.015}, "sites": [["Bi", "4c", 0.0907, 0.25, 0.0127], ["Mg", "4c", 0.4052, 0.25, 0.1878], ["Mg", "4c", 0.4153, 0.25, 0.8012], ["V", "4c", 0.1984, 0.25, 0.4813], ["O", "4c", 0.2592, 0.25, 0.2892], ["O", "4c", 0.2935, 0.25, 0.6366], ["O", "8d", 0.0074, 0.5021, 0.8287], ["O", "8d", 0.1173, 0.5103, 0.4934]]}}, "values": {"volume_Å3_per_atom": 13.23, "density_g_per_cm3": 5.08, "formation_energy_eV_per_atom": -2.231, "band_gap_eV": 3.29, "least_direct_gap_eV": 3.32, "magnetic_order": "none"}, "notes_on_the_results": {"notes": ["Relaxed BiMg₂VO₆: space group Pnma, 40 atoms in the primitive cell, 13.23 Å³ per atom, 5.08 g/cm³", "Neighbours: Bi has 5 O (2 at 2.23, 2 at 2.27 and 1 at 2.90 Å) [2 more O at 3.19 Å]. Mg1 and Mg2 have 5 O at 1.99 to 2.06 Å [MgO₅ square pyramid]. V has 4 O (2 at 1.70 and 2 at 1.73 Å) [VO₄ tetrahedron]. O1 has 1 V at 1.70 Å, 1 Mg at 1.99 Å and 1 Bi at 2.90 Å. O2 has 1 V at 1.70 Å and 1 Mg at 2.01 Å. O3 has 2 Mg at 2.05 Å and 2 Bi at 2.23 and 2.27 Å. O4 has 1 V at 1.73 Å and 2 Mg at 2.05 and 2.06 Å. The shortest Mg–Mg distance is 3.07 Å, Bi–Mg 3.30 Å, Mg–V 3.38 Å, Bi–Bi 3.59 Å and Bi–V 3.74 Å.", "Formation energy: −2.231 eV per atom, from rhombohedral Bi (space group R-3m), hcp Mg (space group P6_3/mmc), bcc V (space group Im-3m) and O₂ molecules.", "Magnetism: no moments survive from a start with parallel spins.", "Band gap (revPBE+D3): 3.29 eV, indirect, from Γ to a point near k = (0, 0, 0.46). The least direct gap is 3.32 eV, at a point near k = (0, 0, 0.4). Spin–orbit coupling, which is left out, may narrow this gap. In our tests on 266 insulators with bismuth, pooled over methods from PBE and r²SCAN to hybrids and G₀W₀, it took 0.45 eV off the gap in the median, and up to 1.7. Here k is in the reciprocal axes of the conventional cell."]}, "run_times": {"this_calculation": ["The learned potential PET-OMat, first guess at the structure, which DFT may not use (40 atoms): 9 s on 4 vCPUs (AMD EPYC).", "revPBE+D3 single point (40 atoms, 24 k-points, spin-polarised): 36 s on 4 vCPUs (AMD EPYC).", "revPBE+D3 single point (40 atoms, 105 k-points): 11 s on 16 vCPUs (AMD EPYC).", "revPBE+D3 relaxation (40 atoms, 24 k-points, 6 steps): 12 s on 16 vCPUs (AMD EPYC).", "revPBE+D3 single point with band energies, 3 runs (40 atoms, 24 k-points): from 7 s (bands at 15 k-points) to 28 s (bands at 59 k-points) on 16 vCPUs (AMD EPYC), summing to 50 s.", "s-dftd3, D3 dispersion energies at several volumes (40 atoms): 1 s on 4 vCPUs (AMD EPYC).", "Together these used 23 vCPU-minutes."]}}